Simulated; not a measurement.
{"formula": "Rh3Zn2Al", "space_group": "Cmmm", "property": "optical response and colour of a metal", "method": {"name": "r²SCAN", "program": "dft", "known_error": "In our tests on 21 metals, its reflectance near 633 nm missed the measured one by 4 percentage points in the median, but by 19 to 28 in copper, TiN and AuAl₂, and in an earlier test by 38 in VN."}, "notes": ["The spectrum is that of independent particles, without local fields or spin–orbit coupling. The free electrons' damping isn't calculated, but taken as 0.1 eV. The transitions between bands are smeared by 0.1 eV, and their lifetimes, which would smooth peaks and dips, are left out.", "A reflectance is a flat surface's at normal incidence, and the colour is that of its mirror reflection in daylight. They and ε are means over polarisations. The film is free-standing and has that mean ε, and the sunlight is AM1.5G. The sphere is far smaller than the wavelength, and a value for a range is a mean over photon energy.", "The lowest plasmon is taken as the first energy at which ε₁ rises through zero with an ε₂ under 2, or under 5 if that zero is sharp. The strongest peak of energy loss can lie far higher. Over 8 eV ε₁ often grazes zero, so the plasmon can be many eV wide, and another zero could have counted. Its energy hasn't been tested against measurement."], "values": {"unscreened_plasma_energy_of_free_electrons_eV": 6.15, "least_unscreened_plasma_energy_over_polarisations_eV": 6.03, "polarisation_of_plasmon_and_onset": "none, as they are those of the mean ε", "lowest_plasmon_eV": 19.3, "interband_onset_eV": null, "reflectance_percent": {"450 nm": 49, "550 nm": 48, "633 nm": 49, "650 nm": 49}, "permittivity_at_633_nm": {"ε1": -0.63, "ε2": 14}, "interband_ε2": {"0.5 eV": 24, "0.75 eV": 16, "1 eV": 14, "1.25 eV": 13, "1.5 eV": 12, "2 eV": 13, "3 eV": 12, "5 eV": 3.9}, "plasmonic_quality_−ε1/ε2_at_633_nm": 0.05, "colour_CIELAB": {"L*": 75, "a*": 0, "b*": -1, "C*": 1}, "sunlight_absorbed_by_an_opaque_piece_percent": 39, "daylight_through_a_10_nm_film_percent": 30, "width_of_hyperbolic_range_eV": 0.0, "absorption_of_a_small_sphere_in_water_um2_per_um3": {"400 to 700 nm": 19, "700 to 1350 nm": 7.9}, "mean_interband_ε2_from_800_to_2500_nm": 15}, "structure": {"cell": {"a": 4.212, "b": 12.633, "c": 5.969}, "sites": [["Rh", "4k", 0, 0, 0.2523], ["Rh", "8n", 0, 0.332, 0.2543], ["Zn", "2b", 0.5, 0, 0], ["Zn", "2c", 0.5, 0, 0.5], ["Zn", "4i", 0, 0.1666, 0], ["Al", "4j", 0, 0.1656, 0.5]], "relaxed_in": "r²SCAN", "starting_structure": "a calculated one from the Alexandria database"}, "ground_state": {"method": "r²SCAN", "program": "dft", "energy_above_hull_meV_per_atom": 0, "magnetic_order": "none"}, "notes_on_the_results": {"notes": ["The free electrons' plasma energy is 6.15 eV (6.4 along a, 6.0 along b and 6.1 along c). The mean ε₁ first rises through zero at 2.08 eV, but with an ε₂ of 14 that is too damped to count as a plasmon. The lowest zero that is sharp, or has little loss, is the plasmon at 19.30 eV.", "Up to 8 eV, the mean ε₂ of the transitions between bands has a local peak of 8.7 at 6.1 eV. It is already over 1 at 0.3 eV, the lowest energy that is looked at, so no onset is given. A clear window, in which it stays under 1 just above the plasmon, is looked for only where the plasmon lies under 5 eV.", "Between 0.5 and 5 eV, a small sphere of it in water absorbs with its most prominent peak at 4.58 eV, where its cross-section for each volume is 72 μm² per μm³ and ε is −0.60 + 4.9i for the polarisation that absorbs most. The sphere's plasmon needs ε₁ near −3.5 and a small ε₂.", "From 2.32 eV to 2.39 eV, ε₁ is negative for one polarisation and positive for another, and that is the widest of several such stretches. But to count as hyperbolic it has to be larger in size than ε₂ in both, and no such range is 0.05 eV wide. Within that stretch it comes nearest at 2.36 eV, where ε is −0.36 + 15i along a, 0.32 + 15i along b and 0.15 + 15i along c."]}, "run_times": {"this_property": ["r²SCAN single point with independent-particle optics (12 atoms, 420 k-points, 210-point k-mesh for the optics, 161 bands, k·p interpolation between the k-points): 2.9 min on 4 vCPUs (AMD EPYC)."]}}